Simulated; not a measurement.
{"formula": "C18H18ClNOS", "space_group": "P-1", "property": "relaxed structure and formation energy", "method": {"name": "r²SCAN+rVV10", "program": "dft", "known_error": "On molecular and organic crystals with hydrogen in our tests, none with a Hubbard U, it put 14 formation energies 0.1 eV per atom below their measured enthalpies, and made volumes 5% too small, on average. Its competing phases and elements may have used any of our builds. Put on one zero, their energies agreed within 0.13 meV per atom in nine of ten, but about one magnetic run in fifty ended in another state."}, "notes": ["The hull is built from a list of measured and predicted phases of these elements, in the same method. Most of those were relaxed by a learned potential and then loosely by DFT, which in a few left the potential's cell as it was.", "The formation energy leaves out zero-point energy, which matters with so much hydrogen.", "The cohesive energy is relative to free atoms, and not to free molecules.", "An organic compound can lie far above the hull and still keep, since its bonds change only over high barriers.", "The groups are judged by their atoms' distances, and leave out bonds to metals.", "A label such as C1 counts that element's sites, in the structure's order.", "The formation energy is relative to graphite, H₂ molecules, O₂ molecules, N₂ molecules, orthorhombic S₈ and Cl₂ molecules.", "Our list of phases has no other structure of this formula, so none was compared.", "In a crystal of molecules, the gap in r²SCAN+rVV10 was typically 35 to 45% narrower than by G₀W₀ in our tests."], "structure": {"cell": {"a": 6.149, "b": 8.078, "c": 16.432, "alpha": 76.35, "beta": 84.17, "gamma": 78.36}, "sites": [["C", "2i", 0.0082, 0.2754, 0.4142], ["C", "2i", 0.0529, 0.652, 0.802], ["C", "2i", 0.0802, 0.9794, 0.6274], ["C", "2i", 0.0783, 0.6923, 0.9425], ["C", "2i", 0.1471, 0.2311, 0.0575], ["C", "2i", 0.1741, 0.6328, 0.8718], ["C", "2i", 0.1698, 0.2676, 0.1978], ["C", "2i", 0.1861, 0.3247, 0.3611], ["C", "2i", 0.2117, 0.6793, 0.016], ["C", "2i", 0.2705, 0.2109, 0.1264], ["C", "2i", 0.2725, 0.4633, 0.383], ["C", "2i", 0.267, 0.2882, 0.6981], ["C", "2i", 0.3063, 0.8485, 0.5199], ["C", "2i", 0.3209, 0.2172, 0.7807], ["C", "2i", 0.3692, 0.6366, 0.2384], ["C", "2i", 0.4177, 0.5669, 0.3221], ["C", "2i", 0.4022, 0.392, 0.6463], ["C", "2i", 0.4966, 0.7481, 0.1871], ["H", "2i", 0.0463, 0.6432, 0.5408], ["H", "2i", 0.0804, 0.1047, 0.5837], ["H", "2i", 0.0765, 0.017, 0.3355], ["H", "2i", 0.1333, 0.6064, 0.7475], ["H", "2i", 0.197, 0.8067, 0.0303], ["H", "2i", 0.1213, 0.2627, 0.6749], ["H", "2i", 0.2179, 0.9546, 0.6683], ["H", "2i", 0.2262, 0.1858, 0.0026], ["H", "2i", 0.2282, 0.6072, 0.2135], ["H", "2i", 0.1518, 0.594, 0.0722], ["H", "2i", 0.2901, 0.9738, 0.4754], ["H", "2i", 0.3488, 0.5732, 0.8699], ["H", "2i", 0.3217, 0.745, 0.4864], ["H", "2i", 0.3874, 0.6294, 1.0034], ["H", "2i", 0.3675, 0.4425, 0.5808], ["H", "2i", 0.445, 0.1505, 0.1255], ["H", "2i", 0.4558, 0.8306, 0.5541], ["H", "2i", 0.4559, 0.8068, 0.1229], ["O", "2i", 0.2328, 0.4985, 0.4531], ["N", "2i", 0.1124, 0.8465, 0.5789], ["S", "2i", 0.3379, 0.2218, 0.2846], ["Cl", "2i", 0.1586, 0.0791, 0.8438]], "relaxed_in": "r²SCAN+rVV10", "before_relaxation": {"source": "a measured one from the Crystallography Open Database", "space_group": "P-1", "cell": {"a": 6.326, "b": 8.267, "c": 16.726, "alpha": 78.52, "beta": 85.68, "gamma": 79.53}, "sites": [["C", "2i", 0.0145, 0.2784, 0.4095], ["C", "2i", 0.0448, 0.6473, 0.8025], ["C", "2i", 0.0605, 0.9737, 0.6343], ["C", "2i", 0.0776, 0.6953, 0.9383], ["C", "2i", 0.1342, 0.2246, 0.0636], ["C", "2i", 0.1629, 0.6315, 0.8706], ["C", "2i", 0.1655, 0.2704, 0.199], ["C", "2i", 0.1847, 0.3291, 0.3599], ["C", "2i", 0.2118, 0.6813, 0.0112], ["C", "2i", 0.2556, 0.2072, 0.1315], ["C", "2i", 0.2637, 0.4693, 0.3818], ["C", "2i", 0.2902, 0.2895, 0.6955], ["C", "2i", 0.2906, 0.849, 0.5301], ["C", "2i", 0.345, 0.2233, 0.7752], ["C", "2i", 0.3537, 0.6354, 0.2431], ["C", "2i", 0.4035, 0.5699, 0.3235], ["C", "2i", 0.4181, 0.3894, 0.6461], ["C", "2i", 0.476, 0.7405, 0.1942], ["H", "2i", 0.0301, 0.655, 0.5516], ["H", "2i", 0.0383, 0.0815, 0.599], ["H", "2i", 0.0654, 0.0389, 0.3308], ["H", "2i", 0.107, 0.6026, 0.7578], ["H", "2i", 0.1259, 0.7328, 0.0522], ["H", "2i", 0.1678, 0.2667, 0.6754], ["H", "2i", 0.1821, 0.9643, 0.667], ["H", "2i", 0.1967, 0.1815, 0.0185], ["H", "2i", 0.236, 0.6079, 0.2218], ["H", "2i", 0.2617, 0.5653, 0.0332], ["H", "2i", 0.2743, 0.9543, 0.4927], ["H", "2i", 0.3046, 0.576, 0.8708], ["H", "2i", 0.3062, 0.7594, 0.5002], ["H", "2i", 0.333, 0.7369, 0.9946], ["H", "2i", 0.385, 0.4303, 0.5918], ["H", "2i", 0.3978, 0.1529, 0.1314], ["H", "2i", 0.4161, 0.8367, 0.5612], ["H", "2i", 0.4384, 0.7869, 0.1407], ["O", "2i", 0.2218, 0.5089, 0.4494], ["N", "2i", 0.1005, 0.8437, 0.5855], ["S", "2i", 0.3307, 0.23, 0.2847], ["Cl", "2i", 0.1875, 0.0927, 0.8366]]}}, "values": {"formation_energy_eV_per_atom": -0.074, "energy_above_hull_meV_per_atom": 209, "cohesive_energy_eV_per_atom": 4.89, "band_gap_eV": 2.39, "gap_is_direct": true, "least_direct_gap_eV": 2.39, "density_g_per_cm3": 1.42, "volume_Å3_per_atom": 9.69, "magnetic_order": "none", "covalent_groups_of_non_metals_per_formula_unit": {"C18H18ClNOS": 1}, "dimensions_of_bonding": 0, "is_polar": false, "nearest_neighbours_Å": {"C–H": 1.08, "C–O": 1.24, "C–N": 1.32, "C–C": 1.39, "C–Cl": 1.74, "C–S": 1.76}, "neighbours": {"C1": "1 H at 1.09 Å, 1 N at 1.32 Å and 1 C at 1.39 Å (N–C–C 134°)", "C2, C5, C6, C10, C12, C15, C17 and C18": "1 H at 1.08 to 1.09 Å and 2 C at 1.39 to 1.40 Å (C–C–C 119 to 122°)", "C3 and C13": "3 H at 1.09 Å and 1 N at 1.45 to 1.46 Å", "C4 and C16": "3 C at 1.39 to 1.50 Å", "C7 and C8": "2 C at 1.39 to 1.46 Å (113 to 119° apart) and 1 S at 1.76 to 1.77 Å", "C9": "3 H at 1.09 Å and 1 C at 1.50 Å", "C11": "1 O at 1.24 Å and 2 C at 1.46 and 1.49 Å", "C14": "2 C at 1.39 Å (121° apart) and 1 Cl at 1.74 Å", "H1, H2, H3, H4, H5, H6, H7, H8, H9, H10, H11, H12, H13, H14, H15, H16, H17 and H18": "1 C at 1.08 to 1.09 Å", "O": "1 C at 1.24 Å", "N": "3 C (1 at 1.32, 1 at 1.45 and 1 at 1.46 Å)", "S": "2 C at 1.76 and 1.77 Å (107° apart)", "Cl": "1 C at 1.74 Å"}, "lowest_mixture_of_other_formulas": [{"formula": "CH4", "space_group": "I-43m", "share_of_atoms": 0.375, "formation_energy_eV_per_atom": -0.258, "structure_is_from": "the Materials Project"}, {"formula": "C", "share_of_atoms": 0.375}, {"formula": "NH4Cl", "space_group": "P-43m", "share_of_atoms": 0.15, "formation_energy_eV_per_atom": -0.706, "structure_is_from": "the Materials Project"}, {"formula": "H2O", "space_group": "R-3", "share_of_atoms": 0.075, "formation_energy_eV_per_atom": -1.067, "structure_is_from": "the Materials Project"}, {"formula": "S", "share_of_atoms": 0.025}], "energy_above_that_mixture_meV_per_atom": 209}, "measured": ["The calculation began from the structure of COD 1542317 (Wan et al., Organic letters, 2016, doi:10.1021/acs.orglett.5b03608)."], "notes_on_the_results": {"notes": ["DFT reaches this structure both by itself and after a learned potential has taken the relaxation's first steps. No distortion of lower symmetry was looked for, except any that an order of spins or orbitals brings, so the crystal may be unstable against one.", "Its volume ends 8% smaller than in the measured structure from which it began. The calculation leaves out thermal and zero-point expansion.", "The strongest bonds, judged by their lengths, form separate C₁₈H₁₈ONSCl groups, and the shortest contact between those is H–O at 2.16 Å. Between atoms other than H it is O–O at 3.11 Å.", "No moments survive from a start with parallel spins.", "The band gap is direct, at the zone-boundary point k = (0.5, 0.5, 0). The valence bands are as high at a point near k = (−0.33, 0.4, 0.07), to within 0.01 eV. Here k is in the reciprocal axes of the conventional cell."]}, "run_times": {"relaxation_and_ground_state": ["The learned potential PET-MAD, first guess at the structure, which DFT may not use (80 atoms): 64 s on 4 vCPUs (AMD EPYC).", "r²SCAN+rVV10 single point, 2 runs (80 atoms, spin-polarised): 12 s (16 k-points) and 13 s (18 k-points) on 16 vCPUs (AMD EPYC).", "r²SCAN+rVV10 relaxation, 4 runs (80 atoms): from 14 s (18 k-points, 2 steps) to 88 s (16 k-points, 15 steps) on 16 vCPUs, summing to 2.4 min.", "r²SCAN+rVV10 single point with band energies, 2 runs (80 atoms, 18 k-points): 16 s (bands at 45 k-points) and 73 s (bands at 58 k-points) on 16 vCPUs.", "Together these used 74 vCPU-minutes."]}}